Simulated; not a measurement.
{"formula": "Cs2Co3S4", "space_group": "P6_3/mmc", "property": "magnetic ground state among collinear orders", "method": {"name": "r²SCAN", "program": "dft", "known_error": "On insulators without a U in our tests, it told rightly whether a magnet has a net moment or is an antiferromagnet in 124 of 135, missed measured ordered moments by 0.4 μB on average, and gave an order to 9 of 22 that really have none. Its competing phases and elements may have used any of our builds. Put on one zero, their energies agreed within 0.13 meV per atom in nine of ten, but about one magnetic run in fifty ended in another state."}, "notes": ["The moments are spins alone, and a site's is that within a sphere whose radius is about 0.4 of its atom's shortest bond."], "caution": "Some of these results are doubtful; see the notes after them.", "structure": {"cell": {"a": 5.736, "c": 15.646}, "sites": [["Cs", "4f", "1/3", "2/3", 0.0875], ["Co", "6h", 0.8336, 0.6672, 0.25], ["S", "4e", 0, 0, 0.1572], ["S", "4f", "1/3", "2/3", 0.6572]], "relaxed_in": "r²SCAN", "starting_structure": "a guess, made by putting other elements into another crystal's structure, and relaxing or resizing it with learned potentials"}, "values": {"magnetic_order": "antiferromagnetic", "kind_of_order_is_decided_in_this_method": false, "net_moment_μB_per_formula_unit": 0.0, "site_moments_μB": {"Co": [1.0, -1.0]}, "list_of_orders": [{"order": "the ground state's order (spins opposed in none of the Co–Co pairs at 2.87 Å, none at 4.97 Å and all at 8.00 Å)", "energy_meV_per_magnetic_atom": -0.2}, {"order": "spins opposed in none of the Co–Co pairs at 2.87 Å, none at 4.97 Å and half at 8.00 Å", "energy_meV_per_magnetic_atom": -0.1}, {"order": "parallel spins", "energy_meV_per_magnetic_atom": 0}, {"order": "spins opposed in 1/3 of the Co–Co pairs at 2.87 Å, 1/3 at 4.97 Å and 2/3 at 8.00 Å", "energy_meV_per_magnetic_atom": 42}]}, "ground_state": {"method": "r²SCAN", "program": "dft", "energy_above_hull_meV_per_atom": 26}, "notes_on_the_results": {"notes": ["By their coarse meshes of k-points, the list's energies can be several meV off.", "The crystal lies 26 meV per atom above another structure of this formula, a measured one (COD 1539884) in space group Ibam.", "The magnetic order is undecided, since the lowest states are too close to rank with confidence. One of them has a net moment of 3.0 μB per formula unit, and the values are for another. Spins are parallel out to 7.59 Å, and opposed in all of the Co–Co pairs at 8.00 Å and in all at 8.49 Å. The spins form alternating (001) layers, 7.8 Å apart.", "This is the lowest state found from 11 collinear starts. The list's distances and energies, per Co, are from rougher runs with fewer k-points, on the structure relaxed from parallel spins. With the full k-points, and relaxed only where that promised a gain, this state lies 0.2 meV per Co below parallel spins. Relaxing this order promised next to no gain, so its structure is the one to which the parallel start relaxed. The gap depends on the order: in r²SCAN and on the same k-points, another state, with a net moment of 3.0 μB per formula unit, has a gap that is 0.06 eV narrower. The list leaves out further states, from +42 up.", "Without a U, the gap in r²SCAN of a compound with moments on an open d shell can be several times too narrow."]}}